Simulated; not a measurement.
{"formula": "LiNb6Cl19", "space_group": "Pmma", "property": "orbital make-up of the electronic states", "method": {"name": "r²SCAN+rVV10, with Löwdin's projections of the states", "program": "our DFT code", "known_error": "In our tests on 61 crystals, our DFT code and VASP agreed within 0.05 eV on a centre and 1 point on a share nine times in ten, but another choice of orbitals often changes a share by 10 to 60% of itself, and typically moves a centre by 0.1 eV, or by 0.3 for an early metal's d and 0.7 for a metal's p."}, "notes": ["Our DFT code projects the states on free atoms' orbitals, made orthogonal by Löwdin's method, and our own script averages over energy, so counts and shares are approximate.", "A shell's centre is the mean energy of the middle 80% of its filled states, over all its element's atoms, and its marks are the means around their 10% and 90% points. Its count includes its share of the bonds, so a formally empty shell has one too.", "Energies are from the valence-band top, and states are counted down to −17 eV. A shell may have gaps between its marks, so its centre is a mean and needn't be a level. Weight in a distant band can pull a mark far out, and the centre too.", "The shares of the highest filled and the lowest empty state are means over any states that are degenerate with them. Those within 0.3 eV can differ, since a flatter band nearby can outweigh that state.", "The rest of the states lies in shells that aren't named, such as most elements' outer s, or in no orbital, as between the atoms. Most metals' empty p shells aren't projected on, so their neighbours' counts and shares take in part of that weight."], "caution": "The crystal's structure or ground state is in some doubt; see the notes after the results.", "structure": {"cell": {"a": 28.051, "b": 6.772, "c": 6.411}, "sites": [["Li", "2a", 0, 0, 0], ["Nb", "4j", 0.1893, 0.5, 0.2832], ["Nb", "8l", 0.1057, 0.2879, 0.1561], ["Cl", "2f", 0.25, 0.5, 0.5806], ["Cl", "4i", 0.0557, 0, 0.3099], ["Cl", "4i", 0.1534, 0, 0.0119], ["Cl", "4j", 0.0505, 0.5, 0.3373], ["Cl", "4j", 0.1547, 0.5, 0.9345], ["Cl", "4k", 0.25, 0.2619, 0.1356], ["Cl", "8l", 0.0552, 0.2539, 0.8573], ["Cl", "8l", 0.1507, 0.2456, 0.4795]], "relaxed_in": "r²SCAN+rVV10", "starting_structure": "a measured one from the Crystallography Open Database"}, "values": {"filled_shells": {"Nb 4d": {"electrons_per_atom": 3.8, "centre_eV": null, "lower_mark_eV": null, "upper_mark_eV": -0.2}, "Cl 3p": {"electrons_per_atom": 5.3, "centre_eV": -3.95, "lower_mark_eV": -5.8, "upper_mark_eV": -2.2}}, "shares_within_0.3_eV_of_the_valence_band_top_percent": {"Nb 4d": 76, "Cl 3p": 21, "the rest": 3}, "shares_within_0.3_eV_of_the_conduction_band_bottom_percent": {"Nb 4d": 69, "Cl 3p": 27, "the rest": 5}, "shares_of_the_highest_filled_state_percent": {"Nb 4d": 72, "Cl 3p": 25, "the rest": 4}, "shares_of_the_lowest_empty_state_percent": {"Nb 4d": 70, "Cl 3p": 26, "the rest": 4}}, "ground_state": {"method": "r²SCAN+rVV10", "program": "our DFT code", "energy_above_hull_meV_per_atom": 0, "magnetic_order": "none"}, "notes_on_the_results": {"notes": ["Part of Nb 4d lies far down, among the s bands, which pull its lower mark down to −9.2 eV, and can pull its centre too, which comes out at −3.13 eV, so neither is given as a value.", "The remaining notes are on the crystal's structure and ground state.", "At its size, the gap in r²SCAN+rVV10 is typically 20 to 40% too narrow, by our tests, and can be under half the real one."]}, "run_times": {"this_property": ["Our DFT code, r²SCAN+rVV10 single point with density of states (52 atoms, 75 k-points, 216-point k-mesh for the density of states): 3.7 min on 16 vCPUs (AMD EPYC)."]}}